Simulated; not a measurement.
{"formula": "Sr2FeCuSn4", "space_group": "Amm2", "property": "Bader charges", "method": {"name": "r²SCAN, with Bader's analysis of the density", "program": "our DFT code", "known_error": "In our tests on over 100 crystals, our DFT code's and VASP's mean charges of an element differed by 0.01 e in the median, and by about 0.3 e at most, in perchlorates, where our DFT code's match a calculation with all the electrons."}, "notes": ["Sites are numbered by element in the order of the structure's list, and are given only where an element's atoms differ by 0.05 e or more.", "A Bader charge is not an oxidation state: in a salt it's usually smaller, and in an alloy it also counts how the atoms share the space.", "Our own script averages the atoms' charges, and gives any maximum of the density on a bond between two like atoms of a non-metal or metalloid to those atoms.", "Electrons between the atoms, as in an electride, count as an atom's unless the density has a maximum there.", "The values leave out spin–orbit coupling.", "The remaining notes are on the crystal's structure and ground state.", "r²SCAN puts the magnetic metals Cr, Fe and Co too low in energy beside many of their compounds, so one that has been made can seem unstable, most of all where that element is among its competing phases.", "r²SCAN can give a metal moments that are too large, or that the real one lacks, and can choose the wrong order."], "values": {"mean_charges_e": {"Sr": 1.39, "Fe": -0.1, "Cu": -0.4, "Sn": -0.57}, "charges_of_unlike_sites_e": {"Sn1": -0.38, "Sn2": -0.81, "Sn3": -0.74, "Sn4": -0.35}, "mean_basin_volumes_Å3": {"Sr": 20.5, "Fe": 18.4, "Cu": 18.7, "Sn": 32.2}}, "structure": {"cell": {"a": 4.539, "b": 4.688, "c": 19.43}, "sites": [["Sr", "2a", 0, 0, 0], ["Sr", "2b", 0.5, 0, 0.2151], ["Fe", "2a", 0, 0, 0.7881], ["Cu", "2b", 0.5, 0, 0.4343], ["Sn", "2a", 0, 0, 0.3599], ["Sn", "2a", 0, 0, 0.6542], ["Sn", "2b", 0.5, 0, 0.5659], ["Sn", "2b", 0.5, 0, 0.8605]], "relaxed_in": "r²SCAN", "starting_structure": "a calculated one from the Open Quantum Materials Database"}, "ground_state": {"method": "r²SCAN", "program": "our DFT code", "energy_above_hull_meV_per_atom": 96, "magnetic_order": "antiferromagnetic"}, "run_times": {"this_property": ["Our DFT code, r²SCAN single point with Bader charges (16 atoms, 280 k-points, spin-polarised): 4.2 min on 16 vCPUs (Intel Xeon)."]}}